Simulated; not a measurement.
{"formula": "CsCrPuO6", "space_group": "Imma", "property": "plasma frequency and Fermi velocity", "method": {"name": "r²SCAN+U (U = 1 eV on Cr and 1 eV on Pu)", "program": "The DFT code and BoltzTraP2 26.3.1", "known_error": "In our tests on 28 metals, its plasma frequencies missed the measured ones by 13% in the median and were mostly too high, most of all in the magnets Fe and FeSn, at 1.7 and 2.6 times the measured."}, "notes": ["The sums over the Fermi surface are at 300 K, without spin–orbit coupling. The plasma frequency is Drude's, unscreened. All electrons are taken to have one mean free path λ, which isn't calculated. Correlations that make electrons heavier are left out.", "In reality an actinide's 5f bands are much changed by spin–orbit coupling and by correlation, which are left out, so these figures are only a rough guide wherever those bands reach the Fermi level.", "These figures depend on the U, and this method can leave a real Mott insulator metallic.", "These are the figures of the magnetic order that is given, and can change much with that order.", "The remaining notes are on the crystal's structure and ground state.", "r²SCAN+U can choose the wrong magnetic order, or give one to a crystal that really has none."], "caution": "Some of these results are doubtful; see the notes after them.", "values": {"plasma_frequency_eV": 0.94, "rms_fermi_velocity_1e5_m_per_s": 3.06, "resistivity_times_mean_free_path_1e-16_ohm_m2": 192, "lowest_plasma_frequency_eV": 0.11, "highest_plasma_frequency_eV": 1.62, "resistivity_times_mean_free_path_along_best_axis_1e-16_ohm_m2": 65.6, "resistivity_times_mean_free_path_along_worst_axis_1e-16_ohm_m2": null, "spin_polarisation_of_current_percent": 100}, "structure": {"cell": {"a": 6.944, "b": 7.761, "c": 10.293}, "sites": [["Cs", "4e", 0, 0.25, 0.6131], ["Cr", "4c", 0.25, 0.25, 0.25], ["Pu", "4a", 0, 0, 0], ["O", "4e", 0, 0.25, 0.2937], ["O", "4e", 0, 0.25, 0.9187], ["O", "16j", 0.2008, 0.0701, 0.1218]], "relaxed_in": "r²SCAN+U (U = 1 eV on Cr and 1 eV on Pu)", "starting_structure": "a calculated one from the Alexandria database"}, "ground_state": {"method": "r²SCAN+U", "program": "dft", "energy_above_hull_meV_per_atom": 219, "magnetic_order": "ferromagnetic"}, "notes_on_the_results": {"notes": ["The plasma frequency is 1.62 eV along a, 0.12 along c and 0.11 along b, with a root mean square of 0.94.", "The resistivity times λ is 65.6 × 10⁻¹⁶ Ω m² along a, 4600 along c and 6200 along b, with a harmonic mean of 192. A product of over 999 isn't given as a value, since it is only rough, and the k-mesh's noise can make it far too low.", "The mean plasma frequency is 0.94 eV for the majority spin and 0.00 eV for the minority spin, which add in squares. In these sums the two spins have 0.06 and 0.00 states per eV and atom. With one relaxation time, the current's spin polarisation is 100%, in favour of the majority spin.", "These figures aren't quite converged: between the two densest k-meshes that were used, the lowest, the middle and the highest plasma frequency differ by 0.06, 0.01 and 0.03 eV, and their root mean square by 2%.", "A plasma frequency under 0.2 eV may be mostly the k-mesh's noise.", "A check of the slopes at some points suggests that the interpolation makes the plasma frequency about 4% too low.", "Its free electrons move almost only along one direction. Such a metal often opens a gap by a Peierls distortion, which needs a larger cell or less symmetry than the relaxation allows.", "In this method it has few carriers, whose number rests on a slight overlap of the bands, so these figures are only rough.", "The remaining notes are on the crystal's structure and ground state.", "The ground state's moments on plutonium are the spins alone, without the orbital moments that spin–orbit coupling brings. The real moments on plutonium, and their order, may be quite different, or they may vanish.", "The crystal comes out as a metal with its U, which suits insulators: a U favours moments, and an order of charges or orbitals that would open a gap can be missed."]}, "run_times": {"this_property": ["r²SCAN+U single point with band energies, 55 runs (18 atoms, 384 k-points, spin-polarised): from 46 s (bands at 54 k-points) to 9.1 min (bands at 499 k-points) on 16 vCPUs, summing to 3.8 h.", "BoltzTraP2, band interpolation and Boltzmann transport, 5 runs (18 atoms, 6 bands): from 3 s (54 irreducible k-points) to 24 s (2,207 irreducible k-points) on 4 vCPUs (Intel Xeon), summing to 38 s.", "BoltzTraP2, band interpolation and Boltzmann transport, 2 runs (18 atoms, 6 bands): 2.1 min (6,436 irreducible k-points) and 10 min (12,973 irreducible k-points) on 32 vCPUs.", "Together these used 67 vCPU-hours."]}}